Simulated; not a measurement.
{"formula": "HfB2", "space_group": "P6/mmm", "property": "the elastic constants, and the bulk, shear and Young's moduli", "method": {"name": "small strains, starting from the crystal as relaxed in PBE+D3", "program": "our DFT code", "run_in": "PBE+D3", "as_run": ["Our DFT code strained the relaxed crystal, in PBE+D3."], "in_general": "The cell is strained slightly along each independent direction, its atoms are relaxed, and the elastic constants are read from the stresses, in the ground state's own method and magnetic order. The moduli are Hill's means for a dense polycrystal at 0 K. They say how a perfect crystal gives at first, and nothing of when it yields or breaks. Our DFT code, VASP or ABINIT gives the forces and stresses, and our own scripts fit the constants to them. Outside our DFT code they also relax the atoms, and they correct VASP's stress for its cutoff."}, "notes": ["Our DFT code strained the relaxed crystal, in PBE+D3."], "structure": {"cell": {"a": 3.122, "c": 3.455}, "sites": [["Hf", "1a", 0, 0, 0], ["B", "2d", "1/3", "2/3", 0.5]], "relaxed_in": "PBE+D3", "starting_structure": "a measured one from the Crystallography Open Database"}, "values": {"bulk_modulus_in_GPa": 261, "shear_modulus_in_GPa": 256, "Young's_modulus_in_GPa": 579}, "notes_on_the_results": {"notes": ["Elastic constants in GPa (atoms relaxed under strains of about 2%, x along a and y in the plane of a and b): C₁₁ = 624, C₁₂ = 64.8, C₁₃ = 128, C₃₃ = 466, C₄₄ = 278.", "A polycrystal, by Hill's mean: bulk modulus 261 GPa, shear modulus 256 GPa, Young's modulus 579 GPa, Poisson's ratio 0.13."]}, "run_times": {"this_calculation": ["Our DFT code, PBE+D3 relaxation in a fixed cell for the elastic constants, 2 runs (3 atoms, 12,096 k-points, 1 step): 3 to 4 s each on 4 vCPUs (AMD EPYC).", "Our DFT code, PBE+D3 relaxation in a fixed cell for the elastic constants, 2 runs (3 atoms, 12,096 k-points, 3 steps): 20 to 25 s each on 16 vCPUs (AMD EPYC).", "Together these used 12 vCPU-minutes."]}}